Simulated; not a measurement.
{"material": "amorphous SiO₂/largely crystalline HfO₂ with an oxide layer of 50% Ga and 50% Sn, at 3.6×10¹⁴ cations/cm²", "family": "thinner and thicker dipole layers between amorphous silica and largely crystalline hafnia", "design": {"dopant": "Sn", "codopant": "Ga", "share": 50, "cations": 4}, "added_cations_1e14_per_cm2": {"Ga": 1.81, "Sn": 1.81}, "method": "Learned potentials made this structure. NEP89 quenched the two films, and PET-MAD relaxed them, and then, with every mass set to 25 u, melted the middle of the stack at 5000 K, held it at 3200 K for 4.5 ps, cooled it to 1400 K in 9 ps and then to 100 K, and relaxed it. r²SCAN at 500 eV (PAW, Γ point, dipole correction) then relaxed it for up to 12 steps, towards 0.12 eV/Å. Atoms tagged 0 stayed where the potentials put them, and those tagged 2 moved as one body. The undoped stacks' and crystalline oxides' values were calculated beforehand in the DFT code, with the same PAW files. A threshold shift is the vacuum step of a blank, which is the same stack with a layer of HfO₂, less this stack's. The blank's layer has as many cations as this one. What HSE06 adds to the blank is taken from a blank with eight. No cell was tested for whether bonds still join the silica to the hafnia.", "check_against_measurements": "At this dose the method failed its check. With La, Al and Y, mean shifts from the blank were 0.165 V off, where predicting no shift gives 0.166, though the three came out in the measured order. From the stack with no layer, which wasn't the check's zero, they were 0.05 V off. The measured values were interpolated or scaled from other doses, and the other elements and quantities are unchecked at this one. No measured shift was compared for Ga. No measured shift was compared for Sn.", "limits": "There is no silicon channel, gate metal or fixed charge, and the layer was put at the interface by hand. The potentials have no explicit long-range electrostatics. PET-MAD's energies favour large dipoles more than r²SCAN's do, so it probably exaggerates differences between layers. The slab's free faces can set its gap. The melt's height is fixed by an assumed volume for each oxide, which the added thickness mostly repeats.", "note": "This is one small glass. Its step scatters from glass to glass by 0.6 to 1.2 V, depending on the layer, so only the mean of many is a prediction. A state's shares are as the DFT code divides it among the atoms, and another division would give other shares.", "zero_of_the_shifts": "The blank only adds HfO₂ to HfO₂, which should shift nothing, yet its vacuum step lies 0.21 ± 0.05 V from that of the stack with no layer, for an unknown cause. So the zero of these shifts is unsure by about that much, and those from the blank were mostly more negative than the measured ones.", "threshold_shift_of_all_cells_V": {"mean": 0.028, "standard_error": 0.079, "cells": 119, "mean_from_the_stack_with_no_layer": 0.277}, "r2SCAN": {"vacuum_step_hafnia_less_silica_eV": -1.315, "slab_gap_eV": 3.131, "highest_filled_state_shares": {"O": 0.94, "Si": 0.0, "Hf": 0.06, "Sn": 0.0, "Ga": 0.0}, "lowest_empty_state_shares": {"O": 0.59, "Si": 0.02, "Hf": 0.09, "Sn": 0.28, "Ga": 0.03}, "threshold_shift_V": 0.99, "largest_force_left_eV_per_angstrom": 0.048, "dopants": {"Ga": {"effective_coordination_number": 3.83, "oxygen_bond_angstrom": 1.852, "share_of_its_oxygens_on_Si": 0.57, "share_of_its_oxygens_on_Hf": 0.43}, "Sn": {"effective_coordination_number": 4.24, "oxygen_bond_angstrom": 1.981, "share_of_its_oxygens_on_Si": 0.5, "share_of_its_oxygens_on_Hf": 0.38}}, "Si_O_Si_bridges": 42, "oxygens_on_one_Si": 12, "O_O_bonds": 0}, "structure_from_the_learned_potentials": {"cell_angstrom": [10.5, 10.5, 28.0], "elements": "O Si O O O O Si O O O Si O O O Si O O Si O Si O Si O O O Si O Si Si O Si Si O O O O Si O O O O O Si O O O O O Si Si Si Si O O O O O O O O Si O O Si Si Si O O Si O Si O Hf O O O Hf Hf Hf O O O Hf Hf O O O Hf Hf O O Hf O O O O Hf O O Hf Hf Hf O O O O O O Hf O Hf O O O O O Hf O Hf Hf O Hf O Hf O O O O O O Hf O Hf O O O O O Hf Hf O O O O O Sn O Ga Sn O O O O Ga O", "tags": "10101111011001011011101010001011110111000010000100101010010000010110110022222221112212211212111112211222112221112121212121212121221122121211121111111111111", "positions_angstrom": [[3.889, 9.799, 13.293], [9.276, 6.598, 8.869], [1.196, 10.373, 10.236], [2.996, 5.014, 5.152], [9.389, 1.511, 10.138], [8.491, 8.454, 12.32], [9.151, 3.294, 15.934], [10.054, 0.155, 12.221], [1.563, 6.036, 6.883], [8.919, 6.495, 10.479], [0.182, 0.948, 10.939], [9.256, 2.443, 7.436], [2.486, 1.594, 8.876], [6.96, 2.587, 10.985], [8.118, 1.306, 7.325], [7.562, 0.078, 11.241], [2.364, 4.78, 13.663], [5.619, 5.34, 8.423], [3.46, 0.793, 11.244], [2.735, 0.337, 9.883], [4.763, 4.04, 17.222], [3.418, 9.474, 7.406], [3.404, 6.191, 11.441], [8.483, 7.932, 8.35], [5.382, 1.47, 12.84], [4.455, 5.193, 5.854], [5.246, 6.572, 5.492], [1.819, 4.564, 6.219], [3.214, 9.167, 14.63], [4.248, 5.209, 7.512], [3.867, 0.865, 12.828], [1.305, 3.63, 10.2], [10.08, 2.039, 15.385], [0.624, 4.86, 11.026], [0.328, 7.123, 8.815], [8.06, 5.948, 12.908], [8.518, 10.072, 12.456], [2.895, 3.991, 10.094], [0.644, 3.569, 8.723], [4.739, 2.2, 7.569], [10.146, 8.079, 6.441], [4.772, 8.794, 6.83], [8.966, 6.949, 12.035], [6.522, 4.073, 7.903], [7.016, 1.912, 6.291], [3.622, 9.763, 9.008], [6.17, 6.789, 7.95], [8.912, 4.312, 14.706], [5.922, 2.996, 6.812], [5.887, 7.631, 6.577], [7.772, 1.371, 10.28], [8.675, 8.676, 6.925], [2.97, 1.756, 13.859], [8.685, 10.321, 6.973], [1.053, 2.307, 11.131], [0.257, 4.085, 6.116], [2.465, 3.141, 6.74], [0.038, 7.048, 12.754], [2.119, 8.528, 7.259], [7.323, 1.287, 8.74], [10.026, 3.853, 7.569], [3.101, 0.407, 6.673], [5.366, 3.873, 5.552], [5.982, 2.849, 12.265], [0.922, 7.451, 7.322], [7.556, 4.889, 14.04], [6.844, 3.611, 13.378], [9.201, 5.213, 7.97], [4.059, 4.812, 10.871], [5.31, 5.294, 9.971], [3.167, 1.871, 7.421], [7.318, 8.254, 6.087], [9.739, 2.343, 21.319], [8.384, 9.347, 22.779], [3.133, 5.843, 22.789], [8.383, 5.842, 22.781], [9.752, 5.842, 21.312], [7.082, 4.09, 22.418], [9.751, 9.344, 21.31], [9.424, 5.782, 19.212], [8.08, 0.087, 13.914], [9.497, 9.439, 19.231], [1.837, 7.592, 22.419], [7.088, 7.593, 22.41], [1.786, 2.62, 18.985], [8.325, 0.607, 20.829], [5.934, 2.345, 22.847], [2.127, 1.636, 15.702], [7.892, 7.515, 18.74], [3.075, 4.085, 20.838], [7.744, 3.002, 16.742], [1.829, 0.595, 22.426], [3.709, 1.254, 16.976], [4.23, 9.163, 18.888], [7.064, 5.541, 18.361], [6.959, 9.331, 18.953], [5.471, 9.372, 17.346], [0.681, 2.343, 22.848], [5.604, 4.09, 21.034], [5.555, 2.279, 17.619], [3.016, 4.112, 18.625], [4.499, 5.843, 21.316], [0.356, 4.09, 21.036], [5.944, 5.848, 22.839], [9.308, 7.618, 17.375], [9.425, 2.22, 19.201], [3.088, 7.595, 20.835], [5.603, 0.597, 21.034], [4.487, 2.344, 21.326], [1.386, 7.73, 17.274], [2.568, 0.848, 18.77], [4.216, 5.95, 19.17], [5.945, 9.342, 22.84], [2.369, 7.744, 14.223], [5.614, 7.595, 21.022], [2.245, 3.776, 16.48], [7.082, 0.596, 22.418], [6.448, 0.565, 17.131], [4.499, 9.345, 21.318], [0.21, 9.411, 17.593], [3.125, 2.346, 22.807], [2.834, 7.553, 18.721], [8.326, 4.084, 20.83], [8.374, 3.862, 18.721], [0.692, 5.846, 22.843], [1.694, 5.692, 18.708], [3.133, 9.346, 22.79], [4.281, 2.296, 19.196], [0.355, 0.597, 21.035], [3.074, 0.607, 20.84], [5.687, 5.808, 16.895], [10.23, 9.184, 15.341], [1.83, 4.09, 22.425], [8.376, 2.345, 22.798], [6.56, 5.528, 15.146], [0.366, 7.594, 21.026], [6.442, 7.669, 17.164], [8.339, 7.595, 20.825], [8.068, 0.576, 18.73], [0.096, 6.078, 17.537], [1.735, 9.426, 19.029], [0.691, 9.34, 22.842], [6.903, 2.382, 19.062], [0.542, 6.129, 15.454], [3.717, 6.443, 16.642], [2.476, 5.488, 15.45], [4.345, 8.966, 15.757], [0.517, 7.791, 14.581], [1.659, 5.935, 12.273], [1.144, 0.716, 17.281], [4.722, 3.809, 11.935], [9.022, 0.107, 17.041], [9.842, 4.188, 17.147], [9.265, 0.301, 15.246], [2.113, 10.196, 15.171]]}, "structure_after_r2SCAN": {"cell_angstrom": [10.5, 10.5, 28.0], "elements": "O Si O O O O Si O O O Si O O O Si O O Si O Si O Si O O O Si O Si Si O Si Si O O O O Si O O O O O Si O O O O O Si Si Si Si O O O O O O O O Si O O Si Si Si O O Si O Si O Hf O O O Hf Hf Hf O O O Hf Hf O O O Hf Hf O O Hf O O O O Hf O O Hf Hf Hf O O O O O O Hf O Hf O O O O O Hf O Hf Hf O Hf O Hf O O O O O O Hf O Hf O O O O O Hf Hf O O O O O Sn O Ga Sn O O O O Ga O", "tags": "10101111011001011011101010001011110111000010000100101010010000010110110022222221112212211212111112211222112221112121212121212121221122121211121111111111111", "positions_angstrom": [[3.924, 9.594, 13.122], [9.276, 6.598, 8.869], [1.176, 10.374, 10.213], [2.996, 5.014, 5.152], [9.376, 1.513, 10.148], [8.51, 8.332, 12.205], [9.094, 2.896, 15.779], [10.031, 0.103, 12.187], [1.563, 6.036, 6.883], [8.891, 6.382, 10.452], [0.171, 0.948, 10.937], [9.256, 2.443, 7.436], [2.486, 1.594, 8.876], [6.902, 2.498, 10.945], [8.118, 1.306, 7.325], [7.567, -0.014, 11.169], [2.445, 4.538, 13.499], [5.619, 5.34, 8.423], [3.451, 0.761, 11.212], [2.715, 0.326, 9.862], [4.607, 3.559, 17.019], [3.418, 9.474, 7.406], [3.482, 6.156, 11.422], [8.483, 7.932, 8.35], [5.368, 1.348, 12.824], [4.455, 5.193, 5.854], [5.246, 6.572, 5.492], [1.819, 4.564, 6.219], [3.183, 8.857, 14.364], [4.248, 5.209, 7.512], [3.88, 0.694, 12.775], [1.324, 3.64, 10.199], [10.054, 1.647, 15.269], [0.712, 4.892, 11.028], [0.328, 7.123, 8.815], [8.052, 5.824, 12.943], [8.517, 9.94, 12.367], [2.922, 3.962, 10.049], [0.644, 3.569, 8.723], [4.739, 2.2, 7.569], [10.146, 8.079, 6.441], [4.772, 8.794, 6.83], [8.952, 6.803, 12.02], [6.522, 4.073, 7.903], [7.016, 1.912, 6.291], [3.622, 9.763, 9.008], [6.17, 6.789, 7.95], [8.926, 4.002, 14.611], [5.922, 2.996, 6.812], [5.887, 7.631, 6.577], [7.769, 1.321, 10.272], [8.675, 8.676, 6.925], [2.953, 1.495, 13.84], [8.685, 10.321, 6.973], [1.04, 2.31, 11.127], [0.257, 4.085, 6.116], [2.465, 3.141, 6.74], [-0.006, 6.865, 12.739], [2.119, 8.528, 7.259], [7.323, 1.287, 8.74], [10.026, 3.853, 7.569], [3.101, 0.407, 6.673], [5.366, 3.873, 5.552], [5.94, 2.733, 12.228], [0.922, 7.451, 7.322], [7.575, 4.683, 14.013], [6.845, 3.439, 13.328], [9.201, 5.213, 7.97], [4.085, 4.759, 10.852], [5.347, 5.249, 9.971], [3.167, 1.871, 7.421], [7.318, 8.254, 6.087], [9.634, 1.829, 21.169], [8.279, 8.833, 22.63], [3.028, 5.329, 22.64], [8.278, 5.328, 22.631], [9.646, 5.328, 21.162], [6.977, 3.576, 22.268], [9.646, 8.83, 21.161], [9.352, 5.302, 19.062], [8.034, -0.138, 13.838], [9.315, 8.869, 19.092], [1.732, 7.079, 22.269], [6.983, 7.08, 22.261], [1.696, 2.061, 18.847], [8.22, 0.093, 20.679], [5.829, 1.831, 22.697], [1.994, 1.194, 15.592], [7.793, 7.092, 18.607], [2.97, 3.571, 20.688], [7.681, 2.567, 16.548], [1.724, 0.081, 22.276], [3.604, 0.758, 16.822], [4.064, 8.714, 18.676], [6.965, 5.069, 18.288], [6.796, 8.884, 18.817], [5.343, 8.912, 17.168], [0.576, 1.829, 22.699], [5.499, 3.577, 20.884], [5.43, 1.806, 17.418], [2.887, 3.571, 18.508], [4.394, 5.329, 21.167], [0.25, 3.577, 20.886], [5.838, 5.334, 22.689], [9.173, 7.124, 17.19], [9.306, 1.733, 19.058], [2.983, 7.081, 20.685], [5.498, 0.083, 20.885], [4.382, 1.83, 21.176], [1.267, 7.282, 17.138], [2.492, 0.286, 18.622], [4.135, 5.438, 19.002], [5.84, 8.828, 22.691], [2.303, 7.474, 13.873], [5.509, 7.081, 20.873], [2.1, 3.262, 16.369], [6.977, 0.082, 22.268], [6.342, 0.096, 16.974], [4.394, 8.831, 21.169], [0.069, 8.926, 17.499], [3.02, 1.832, 22.657], [2.72, 7.054, 18.567], [8.221, 3.57, 20.68], [8.289, 3.39, 18.57], [0.587, 5.333, 22.693], [1.607, 5.197, 18.53], [3.028, 8.832, 22.641], [4.198, 1.786, 19.034], [0.25, 0.084, 20.886], [2.969, 0.093, 20.69], [5.57, 5.344, 16.867], [10.136, 8.787, 15.289], [1.725, 3.576, 22.276], [8.27, 1.831, 22.648], [6.58, 5.215, 15.168], [0.261, 7.08, 20.876], [6.291, 7.207, 17.092], [8.234, 7.081, 20.675], [7.905, 0.12, 18.603], [-0.008, 5.618, 17.384], [1.579, 8.906, 18.952], [0.586, 8.826, 22.692], [6.789, 1.928, 18.858], [0.564, 5.726, 15.305], [3.607, 6.038, 16.51], [2.434, 4.934, 15.368], [4.257, 8.556, 15.524], [0.514, 7.453, 14.545], [1.768, 5.942, 12.306], [1.082, 0.155, 17.13], [4.712, 3.722, 11.906], [8.93, -0.305, 16.959], [9.783, 3.73, 17.024], [9.209, -0.078, 15.182], [2.007, 9.806, 14.887]]}, "run_times": ["melt and quench of 2 cells with the learned potential PET-MAD, 64 runs (155 atoms): 1,915 to 4,981 s each on 4 vCPUs (AMD EPYC, Intel Xeon).", "r²SCAN relaxation, 128 runs (155 atoms): 108 to 999 s each on 16 vCPUs (AMD EPYC, Intel Xeon).", "HSE06 single point, 4 runs (155 atoms): 549 to 798 s each on 16 vCPUs (AMD EPYC, Intel Xeon)."]}